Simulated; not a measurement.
{"formula": "NiSn4", "space_group": "P4/mmm", "property": "orbital make-up of the electronic states", "method": {"name": "r²SCAN, with Löwdin's projections of the states", "program": "our DFT code", "known_error": "In our tests on 61 crystals, our DFT code and VASP agreed within 0.05 eV on a centre and 1 point on a share nine times in ten, but another choice of orbitals often changes a share by 10 to 60% of itself, and typically moves a centre by 0.1 eV, or by 0.3 for an early metal's d and 0.7 for a metal's p."}, "notes": ["Our DFT code projects the states on free atoms' orbitals, made orthogonal by Löwdin's method, and our own script averages over energy, so counts and shares are approximate.", "A shell's centre is the mean energy of the middle 80% of its filled states, over all its element's atoms, and its marks are the means around their 10% and 90% points. Its count includes its share of the bonds, so a formally empty shell has one too.", "Energies are from the Fermi level, and states are counted down to −12 eV, or −17 for Sn 5s and Sn 5p. A shell may have gaps between its marks, so its centre is a mean and needn't be a level. Weight in a distant band can pull a mark far out, and the centre too.", "Densities of states are of both spins, and are converged to about 5%, except beside narrow peaks and in dips. Those at the Fermi level are averaged over about 0.1 eV, so beside a steep edge they take in its tail.", "The rest of the states lies in shells that aren't named, such as most elements' outer s, or in no orbital, as between the atoms. Most metals' empty p shells aren't projected on, so their neighbours' counts and shares take in part of that weight.", "These states are calculated without spin–orbit coupling, which would split Sn 5p.", "The remaining notes are on the crystal's structure and ground state.", "r²SCAN puts grey tin, the reference for Sn, about 0.1 eV per atom too far below white tin, the metal (against the real difference in Mehl et al., arXiv:2010.07168). So a metal's formation energy can be about 0.1 eV too high for each Sn atom, as our fit to measured intermetallics also finds, with a wide scatter. That changes its energy above the hull only where elemental Sn is a competing phase."], "caution": "The crystal's structure or ground state is in some doubt; see the notes after the results.", "values": {"filled_shells": {"Ni 3d": {"electrons_per_atom": 8.9, "centre_eV": -2.25, "lower_mark_eV": -3.5, "upper_mark_eV": -1.1}, "Sn 5s": {"electrons_per_atom": 1.5, "centre_eV": -7.44, "lower_mark_eV": -10.4, "upper_mark_eV": -2.5}, "Sn 5p": {"electrons_per_atom": 2.5, "centre_eV": -3.6, "lower_mark_eV": -8.4, "upper_mark_eV": -0.9}}, "states_at_the_fermi_level_per_eV_per_atom": 0.42, "mean_states_per_eV_per_atom_in_ranges_from_the_fermi_level": {"−1.5 to 0 eV": 0.52, "−0.3 to 0 eV": 0.4, "0 to 0.3 eV": 0.51, "0 to 1.5 eV": 0.48}, "shares_at_the_fermi_level_percent": {"Sn 5p": 57, "Ni 3d": 22, "Sn 5s": 17, "the rest": 4}, "states_at_the_fermi_level_per_eV_per_atom_of_its_element": {"Ni 3d": 0.47, "Sn 5s": 0.087, "Sn 5p": 0.3}}, "structure": {"cell": {"a": 4.384, "c": 6.157}, "sites": [["Ni", "1a", 0, 0, 0], ["Sn", "4i", 0, 0.5, 0.2564]], "relaxed_in": "r²SCAN", "starting_structure": "a calculated one, made by putting other elements into a structure from the Materials Project or the Crystallography Open Database and relaxing it with the learned potential PET-OMat"}, "ground_state": {"method": "r²SCAN", "program": "our DFT code", "energy_above_hull_meV_per_atom": 88, "magnetic_order": "none"}, "notes_on_the_results": {"notes": ["Within 1.5 eV of the Fermi level the density of states, per eV and atom and averaged over about 0.1 eV, is highest (0.88) at the lower end of that range. Within 1.5 eV of the Fermi level it is lowest (0.36) at −0.35 eV.", "The remaining notes are on the crystal's structure and ground state.", "The crystal's relaxation moved far from the starting structure.", "The crystal's relaxation began in space group P4/nbm with 10 atoms in the primitive cell, and ended within 0.03 Å of the higher symmetry of space group P4/mmm."]}, "run_times": {"this_property": ["Our DFT code, r²SCAN single point with density of states (5 atoms, 384 k-points, 2,475-point k-mesh for the density of states): 25 s on 4 vCPUs (AMD EPYC)."]}}